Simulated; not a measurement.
{"formula": "Ag", "space_group": "P6_3/mmc", "property": "relaxed structure and formation energy", "method": {"name": "r²SCAN", "program": "dft", "known_error": "On elements in our tests, it missed measured volumes by 1.5% on average."}, "notes": ["A learned potential took the relaxation's first steps, and DFT finished it. No distortion of lower symmetry was looked for, except any that an order of spins or orbitals brings, so the crystal may be unstable against one.", "The hull is built from a list of measured and predicted phases of these elements, in the same method. Most of those were relaxed by a learned potential and then loosely by DFT, which in a few left the potential's cell as it was.", "In our tests the cohesive energies of 22 transition metals missed by 0.4 eV per atom on average, and a compound carries its elements' errors in proportion.", "The states at the Fermi level are averaged over about 0.1 eV.", "The formation energy is relative to fcc Ag.", "The relaxed crystal is itself among the listed phases, one from the Materials Project."], "values": {"formation_energy_eV_per_atom": 0.004, "energy_above_hull_meV_per_atom": 4, "cohesive_energy_eV_per_atom": 2.87, "band_gap_eV": 0.0, "states_at_fermi_level_per_eV_per_atom": 0.27, "unenhanced_sommerfeld_coefficient_mJ_per_K2_per_mol_of_atoms": 0.63, "density_g_per_cm3": 10.34, "volume_Å3_per_atom": 17.32, "magnetic_order": "none", "dimensions_of_bonding": 3, "is_polar": false, "nearest_neighbours_Å": {"Ag–Ag": 2.9}, "neighbours": {"Ag": "12 Ag (6 at 2.90 and 6 at 2.91 Å) [anticuboctahedron]"}}, "measured": ["Measured at an unlisted temperature: a = 2.930 Å and c = 4.790 Å (Zapiski Vsesoyuznogo Mineralogicheskogo Obshchestva 108, 552, 1979; COD 1509145). The relaxed volume is 2.7% smaller.", "Measured on Ag (Fm-3m): Sommerfeld coefficient 0.63 mJ/(K²·mol of atoms).", "Measured on Ag (Fm-3m): Sommerfeld coefficient 0.646 mJ/(K²·mol of atoms) (low-temperature specific heat).", "Measured on Ag (phase not stated): band gap 0 eV (a metal, no gap).", "Measured on Ag (Fm-3m): band gap 0 eV (a metal, no gap).", "Measured on Ag (fcc, Fm-3m): cohesive energy 284.6 kJ/mol.", "Measured on Ag (fcc, Fm-3m): cohesive energy 284.6 kJ/mol, or 2.95 eV per atom.", "Measured on Ag (Fm-3m): density 10524 kg/m³ (298 K, 99.9% Ag).", "Measured on Ag (Fm-3m): density 10.5 g/cm³ (bulk).", "Measured on Ag (Fm-3m): density 10.51 g/cm³ (99.9% Ag).", "Measured: volume 17.81 Å³/atom (diffraction)."], "structure": {"cell": {"a": 2.898, "c": 4.764}, "sites": [["Ag", "2c", "1/3", "2/3", 0.25]], "relaxed_in": "r²SCAN", "before_relaxation": {"source": "a measured one from the Crystallography Open Database", "space_group": "P6_3/mmc", "cell": {"a": 2.93, "c": 4.79}, "sites": [["Ag", "2c", "1/3", "2/3", 0.25]]}}, "notes_on_the_results": {"notes": ["Another structure of this formula, a measured one (COD 9013045) in space group Fm-3m, lies 2 meV per atom below the crystal, which counts as a tie, and has nearly the same volume.", "No lower state came from starting with parallel spins."]}, "run_times": {"relaxation_and_ground_state": ["r²SCAN single point, 3 runs (2 atoms): from 3 s (2,025 k-points, light settings) to 10 s (2,025 k-points, spin-polarised, light settings) on 4 vCPUs, summing to 21 s.", "r²SCAN relaxation, 2 runs (2 atoms): 29 s (3,179 k-points, 6 steps) and 54 s (7,406 k-points, 8 steps) on 4 vCPUs.", "r²SCAN single point with band energies (2 atoms, 1,568 k-points, bands at 468 k-points): 5 s on 4 vCPUs (AMD EPYC).", "Together these used 7.3 vCPU-minutes."]}}